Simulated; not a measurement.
{"formula": "BaMg2As2", "space_group": "Fddd", "property": "refractive index and optical absorption", "method": {"name": "r²SCAN+rVV10 by independent particles, moved to HSE06's gap, without excitons, local fields, phonons or spin–orbit coupling", "program": "dft", "known_error": "In our tests on 54 crystals with direct gaps over 1.2 eV, it missed the refractive index measured below the gap by 3% on average, while Abbe numbers were about a quarter too high, and absorption near the edge was often only half the measured."}, "notes": ["The onsets share the error of HSE06's gap. In our tests on 150 semiconductors to which it gave 1 to 4 eV, HSE06 missed the measured gap by 0.3 eV on average, and was up to about 1 eV too narrow in ionic ones.", "The remaining notes are on the crystal's structure and ground state.", "The gap in r²SCAN+rVV10 is typically 20 to 30% too narrow, by our tests."], "caution": "Some of these results are doubtful; see the notes after them.", "values": {"refractive_index_at_long_wavelengths": 2.83, "electronic_permittivity": 8.04, "refractive_index_at_589_nm": 3.35, "refractive_index_at_589_nm_by_polarisation": {"along a": 3.29, "along b": 3.56, "along c": 3.2}, "birefringence_at_long_wavelengths": 0.15, "birefringence_at_589_nm": 0.362, "abbe_number": null, "onset_of_direct_absorption_at_1_per_μm_eV": 1.67, "onset_above_band_gap_eV": 0.25, "onset_of_direct_absorption_at_10_per_μm_eV": 2.49, "direct_absorption_at_589_nm_per_μm": 2.1, "efficiency_of_an_ideal_solar_cell_0.5_μm_thick_by_direct_absorption_percent": 23.7}, "structure": {"origin_choice": 2, "cell": {"a": 8.68, "b": 11.026, "c": 11.346}, "sites": [["Ba", "8a", 0.125, 0.125, 0.125], ["Mg", "16g", 0.125, 0.125, 0.4932], ["As", "16f", 0.125, 0.4224, 0.125]], "relaxed_in": "r²SCAN+rVV10", "starting_structure": "a calculated one from the Alexandria database"}, "ground_state": {"method": "r²SCAN+rVV10", "program": "dft", "energy_above_hull_meV_per_atom": 68, "magnetic_order": "none"}, "notes_on_the_results": {"notes": ["Every transition is moved up by 0.26 eV, which makes the least direct gap 1.44 eV, as in HSE06. The band gap in HSE06 is 1.42 eV, and without phonons nothing is absorbed between the two.", "The transition across r²SCAN+rVV10's least direct gap, at Γ, is forbidden or nearly so: its Kane energy 2|p|²/m is under 0.01 eV. The first transition at that point whose mean Kane energy is 1 eV or more lies 0.23 eV higher.", "Some polarisation reaches 1 per μm at 1.56 eV, and at 2.30 eV all of them do, a spread of 0.74 eV. By axis, it is first reached at 1.56 eV along a, 2.16 eV along b and 2.30 eV along c.", "Up to 8 eV, the mean ε₂, smoothed by 0.1 eV, has a peak of 13 at 4.4 eV.", "Light of 589 nm lies above the direct gap, so the index there is the real part of a complex one, which we haven't tested and which can change fast with the wavelength. The mean index rises by 0.5537 from 656 to 486 nm, for an Abbe number of 4.3, which doesn't count, since the crystal absorbs at or near those wavelengths.", "Sunlight (AM1.5G) offers 32.2 mA/cm² above the band gap of 1.42 eV, of which a film 500 nm thick on a mirror, with no reflection at its front, absorbs 23.2. With only the radiative loss of a perfect absorber with that gap, a film's efficiency would be 23.7%.", "The remaining notes are on the crystal's structure and ground state.", "The crystal lies 68 meV per atom above another structure of this formula, one from the Materials Project in space group P-3m1."]}, "run_times": {"this_property": ["HSE06 single point with band energies (10 atoms, 4×4×4 k-mesh, bands at 1 k-point): 23 s on 16 vCPUs (Intel Xeon).", "r²SCAN+rVV10 single point with independent-particle optics (10 atoms, 4×4×4 k-mesh, 119 bands, k·p interpolation between the k-points): 55 s on 4 vCPUs (Intel Xeon).", "r²SCAN+rVV10 single point with independent-particle optics (10 atoms, 4×4×4 k-mesh, 1 k-point for the optics, 26 empty bands): 21 s on 4 vCPUs (Intel Xeon).", "Together these used 11 vCPU-minutes."]}}